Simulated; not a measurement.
{"formula": "HfBi2", "space_group": "I4/mcm", "property": "relaxed structure and formation energy", "method": {"name": "r²SCAN+rVV10", "program": "dft"}, "notes": ["A learned potential took the relaxation's first steps, and DFT finished it. No distortion of lower symmetry was looked for, except any that an order of spins or orbitals brings, so the crystal may be unstable against one.", "The hull is built from a list of measured and predicted phases of these elements, in the same method. Most of those were relaxed by a learned potential and then loosely by DFT, which in a few left the potential's cell as it was.", "In our tests the cohesive energies of 22 transition metals missed by 0.4 eV per atom on average, and a compound carries its elements' errors in proportion.", "Without spin–orbit coupling, which lowers free atoms of Tl, Pb, Bi and Po, the cohesive energy is too high.", "The states at the Fermi level are averaged over about 0.1 eV.", "The formation energy is relative to hcp Hf and rhombohedral Bi."], "values": {"formation_energy_eV_per_atom": -0.211, "energy_above_hull_meV_per_atom": 0, "cohesive_energy_eV_per_atom": 4.14, "band_gap_eV": 0.0, "states_at_fermi_level_per_eV_per_atom": 0.25, "unenhanced_sommerfeld_coefficient_mJ_per_K2_per_mol_of_atoms": 0.6, "density_g_per_cm3": 12.76, "volume_Å3_per_atom": 25.87, "magnetic_order": "none", "formation_energy_with_spin_orbit_eV_per_atom": -0.175, "band_gap_with_spin_orbit_eV": 0.0, "states_at_fermi_level_with_spin_orbit_per_eV_per_atom": 0.4, "dimensions_of_bonding": 3, "is_polar": false, "nearest_neighbours_Å": {"Bi–Bi": 3.06, "Hf–Hf": 3.08}, "neighbours": {"Hf": "2 Hf at 3.08 Å and 8 Bi at 3.10 Å", "Bi": "3 Bi (1 at 3.06 and 2 at 3.65 Å) and 4 Hf at 3.10 Å"}, "lowest_mixture_of_other_formulas": [{"formula": "Hf8Bi9", "space_group": "P4/nmm", "share_of_atoms": 0.708, "formation_energy_eV_per_atom": -0.273, "structure_is_by_analogy": true}, {"formula": "Bi", "share_of_atoms": 0.292}], "energy_above_that_mixture_meV_per_atom": -18}, "structure": {"cell": {"a": 7.098, "c": 6.162}, "sites": [["Hf", "4a", 0, 0, 0.25], ["Bi", "8h", 0.1523, 0.6523, 0]], "relaxed_in": "r²SCAN+rVV10", "before_relaxation": {"source": "a calculated one from the Open Quantum Materials Database", "space_group": "I4/mcm", "cell": {"a": 7.182, "c": 6.127}, "sites": [["Hf", "4a", 0, 0, 0.25], ["Bi", "8h", 0.1529, 0.6529, 0]]}}, "notes_on_the_results": {"notes": ["The values with spin–orbit coupling rest on a further run, with no atom moved. All the others leave it out. In our tests on four compounds of Pb, formation energies lay 0.12 eV per atom below measured enthalpies on average without the coupling, and 0.03 below with it. The coupling's change in the states at the Fermi level is only rough, above all near a band's edge, since its tetrahedra aren't corrected for the bands' curvature.", "Another structure of this formula, one from the Materials Project in space group Pnnm, lies 13 meV per atom above the crystal.", "The relaxed crystal is itself among the listed phases, one from Alexandria.", "No lower state came from starting with parallel spins.", "Its electrons could fill whole bands, but these overlap the next by at least 0.85 eV."], "on_the_method": {"known_error": "On compounds with a large volume per atom in our tests, it missed measured formation enthalpies by 0.06 eV per atom and volumes by 1.7% on average. Its competing phases and elements may have used any of our builds. Put on one zero, their energies agreed within 0.13 meV per atom in nine of ten, but about one magnetic run in fifty ended in another state."}}, "run_times": {"relaxation_and_ground_state": ["The learned potential PET-MAD, first guess at the structure, which DFT may not use (6 atoms): 15 s on 4 vCPUs (AMD EPYC).", "r²SCAN+rVV10 single point, 5 runs (6 atoms): from 6 s (6×6×6 k-mesh, light settings) to 11 s (576 k-points) on 4 vCPUs (AMD EPYC), summing to 43 s.", "r²SCAN+rVV10 relaxation (6 atoms, 256 k-points, 6 steps): 16 s on 4 vCPUs (AMD EPYC).", "r²SCAN+rVV10 single point with band energies (6 atoms, 7×7×7 k-mesh, bands at 146 k-points): 11 s on 16 vCPUs (AMD EPYC).", "r²SCAN+rVV10 single point with density of states (6 atoms, 5×5×5 k-mesh, 10×10×10 k-mesh for the density of states): 16 s on 4 vCPUs (AMD EPYC).", "r²SCAN+rVV10+SOC single point with density of states (6 atoms, 5×5×5 k-mesh, 10×10×10 k-mesh for the density of states): 10 s on 16 vCPUs (AMD EPYC).", "Together these used 12 vCPU-minutes."]}}